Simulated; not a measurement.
{"formula": "Ag4PdF5", "space_group": "I4/m", "property": "band gap", "method": {"name": "HSE06, without phonons or spin–orbit coupling", "program": "dft", "known_error": "In our tests HSE06 left no gap in two magnets that are measured to have one of about 1 eV or more."}, "notes": ["The calculation keeps the crystal's symmetry, so it could miss a gap that needs orbitals or charges to order, or atoms to pair.", "Spin–orbit coupling, which is left out, can open a gap in a partly filled 4d or 5d shell.", "The remaining notes are on the crystal's structure and ground state.", "Without a U, r²SCAN can turn an insulating oxide or halide with moments into a metal.", "r²SCAN can give a metal moments that are too large, or that the real one lacks, and can choose the wrong order."], "caution": "The crystal's structure or ground state is in some doubt; see the notes after the results.", "values": {"band_gap_eV": 0.0}, "structure": {"cell": {"a": 8.42, "c": 4.142}, "sites": [["Ag", "8h", 0.1434, 0.4113, 0], ["Pd", "2a", 0, 0, 0], ["F", "2b", 0, 0, 0.5], ["F", "8h", 0.1354, 0.781, 0]], "relaxed_in": "r²SCAN", "starting_structure": "a calculated one from the Alexandria database"}, "ground_state": {"method": "r²SCAN", "program": "dft", "energy_above_hull_meV_per_atom": 38, "band_gap_eV": 0.0, "magnetic_order": "antiferromagnetic"}, "notes_on_the_results": {"notes": ["The valence and conduction bands overlap, by at least 0.44 eV.", "The remaining notes are on the crystal's structure and ground state.", "Against the structure on which the magnetic orders were first compared, the lowest one's relaxation strains the crystal by up to 2.8% and shifts atoms by up to 0.09 Å."]}, "run_times": {"this_property": ["HSE06 single point with band energies, 2 runs (20 atoms, 75 k-points, bands at 15 k-points, spin-polarised): 2.2 to 2.3 min each on 32 vCPUs (AMD EPYC).", "PBEsol+U single point, 2 runs (20 atoms, 12 k-points, spin-polarised): 12 to 13 s each on 4 vCPUs (AMD EPYC).", "PBEsol+U search for the lowest filling of the orbitals (20 atoms, 12 k-points, spin-polarised, light settings): 12 s on 4 vCPUs (AMD EPYC).", "Together these used 2.4 vCPU-hours."]}}